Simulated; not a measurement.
{"formula": "SmTl3", "space_group": "Pm-3m", "property": "Bader charges", "method": {"name": "r²SCAN, with Bader's analysis of the density", "program": "our DFT code", "known_error": "In our tests on ten compounds of lanthanides with 4f in the core, our DFT code's charge on the lanthanide was 0.03 to 0.08 e higher than VASP's, and no other element's differed by more."}, "notes": ["A Bader charge is not an oxidation state: in a salt it's usually smaller, and in an alloy it also counts how the atoms share the space.", "Our own script averages the atoms' charges, and gives any maximum of the density on a bond between two like atoms of a non-metal or metalloid to those atoms.", "Electrons between the atoms, as in an electride, count as an atom's unless the density has a maximum there.", "The values leave out spin–orbit coupling.", "The remaining notes are on the crystal's structure and ground state.", "Sm is calculated as trivalent, with its 4f electrons held in the core, so their moment and levels are left out. Its PAW file is pslibrary's, regenerated with an added f projector that was set by agreement with VASP.", "The ground state's values with spin–orbit coupling are our DFT code's without it, plus the changes that VASP finds in r²SCAN, since our DFT code can't add it with our PAW files that hold 4f electrons in the core."], "values": {"mean_charges_e": {"Sm": 1.4, "Tl": -0.47}, "mean_basin_volumes_Å3": {"Sm": 21.0, "Tl": 29.0}}, "structure": {"cell": {"a": 4.762}, "sites": [["Sm", "1a", 0, 0, 0], ["Tl", "3c", 0, 0.5, 0.5]], "relaxed_in": "r²SCAN", "starting_structure": "a measured one from the Crystallography Open Database"}, "ground_state": {"method": "r²SCAN", "program": "our DFT code", "energy_above_hull_meV_per_atom": 0, "magnetic_order_without_4f_moments": "none"}, "notes_on_the_results": {"notes": ["The remaining notes are on the crystal's structure and ground state.", "An estimate puts this formula's other structure higher. It rests on a stored DFT result in VASP's r²SCAN+rVV10, shifted by a fit to the scale of our DFT code's r²SCAN. Only the shift depends on a structure that a learned potential relaxed.", "Spin–orbit coupling takes the ground state's density of states at the Fermi level from 0.47 to 0.57 per eV per atom."]}, "run_times": {"this_property": ["Our DFT code, r²SCAN single point with Bader charges (4 atoms, 2,048 k-points): 8 s on 4 vCPUs (AMD EPYC)."]}}